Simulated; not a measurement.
{"formula": "La3Pd2Ge3", "space_group": "Cmcm", "property": "optical response and colour of a metal", "method": {"name": "r²SCAN", "program": "dft", "known_error": "In our tests on 21 metals, its reflectance near 633 nm missed the measured one by 4 percentage points in the median, but by 19 to 28 in copper, TiN and AuAl₂, and in an earlier test by 38 in VN."}, "notes": ["The spectrum is that of independent particles, without local fields or spin–orbit coupling. The free electrons' damping isn't calculated, but taken as 0.1 eV. The transitions between bands are smeared by 0.1 eV, and their lifetimes, which would smooth peaks and dips, are left out.", "A reflectance is a flat surface's at normal incidence, and the colour is that of its mirror reflection in daylight. They and ε are means over polarisations. The film is free-standing and has that mean ε, and the sunlight is AM1.5G. The sphere is far smaller than the wavelength, and a value for a range is a mean over photon energy.", "r²SCAN misplaces the f levels of La, so the transitions from or to them are unreliable.", "The lowest plasmon is taken as the first energy at which ε₁ rises through zero with an ε₂ under 2, or under 5 if that zero is sharp. The strongest peak of energy loss can lie far higher. Over 8 eV ε₁ often grazes zero, so the plasmon can be many eV wide, and another zero could have counted. Its energy hasn't been tested against measurement."], "caution": "The crystal's structure or ground state is in some doubt; see the notes after the results.", "values": {"unscreened_plasma_energy_of_free_electrons_eV": 2.06, "least_unscreened_plasma_energy_over_polarisations_eV": 1.23, "polarisation_of_plasmon_and_onset": "along a", "lowest_plasmon_eV": 13.34, "interband_onset_eV": null, "reflectance_percent": {"450 nm": 41, "550 nm": 44, "633 nm": 46, "650 nm": 46}, "permittivity_at_633_nm": {"ε1": 4.3, "ε2": 15}, "interband_ε2": {"0.5 eV": 26, "0.75 eV": 38, "1 eV": 26, "1.25 eV": 19, "1.5 eV": 18, "2 eV": 15, "3 eV": 12, "5 eV": 8.9}, "colour_CIELAB": {"L*": 72, "a*": 1, "b*": 2, "C*": 3}, "sunlight_absorbed_by_an_opaque_piece_percent": 52, "daylight_through_a_10_nm_film_percent": 31, "width_of_hyperbolic_range_eV": 0.0, "absorption_of_a_small_sphere_in_water_um2_per_um3": {"400 to 700 nm": 15, "700 to 1350 nm": 6.4}, "mean_interband_ε2_from_800_to_2500_nm": 26}, "structure": {"cell": {"a": 4.383, "b": 11.16, "c": 15.781}, "sites": [["La", "4c", 0, 0.0895, 0.25], ["La", "8f", 0, 0.3637, 0.0942], ["Pd", "8f", 0, 0.3463, 0.6193], ["Ge", "4c", 0, 0.8014, 0.25], ["Ge", "8f", 0, 0.0861, 0.0496]], "relaxed_in": "r²SCAN", "starting_structure": "a guess, made by putting other elements into a known structure and scaling its cell"}, "ground_state": {"method": "r²SCAN", "program": "dft", "energy_above_hull_meV_per_atom": 0, "magnetic_order": "none"}, "notes_on_the_results": {"notes": ["The free electrons' plasma energy is 2.06 eV (2.7 along a, 1.9 along b and 1.2 along c). The plasmon is given for light polarised along a, where the crystal conducts best. That polarisation's ε₁ first rises through zero at 0.69 eV, but with an ε₂ of 25 that is too damped to count as a plasmon. The lowest zero that is sharp, or has little loss, is the plasmon at 13.34 eV.", "Up to 8 eV, the mean ε₂ of the transitions between bands has a local peak of 38 at 0.8 eV. For light polarised along a, the ε₂ of the transitions between bands is already over 1 at 0.3 eV, the lowest energy that is looked at, so no onset is given. A clear window, in which it stays under 1 just above the plasmon, is looked for only where the plasmon lies under 5 eV.", "At 633 nm, depending on the polarisation, it reflects 42% along a, 48% along b and 47% along c, a contrast of 7 points by the unrounded values.", "The absorption of a small sphere of it in water has no strong, clear peak between 0.5 and 5 eV, but rises to 57 μm² per μm³ by 5 eV. The sphere's plasmon needs ε₁ near −3.5 and a small ε₂.", "From 4.12 eV to 4.69 eV, ε₁ is negative for one polarisation and positive for another, and that is the widest of several such stretches. But to count as hyperbolic it has to be larger in size than ε₂ in both, and no such range is 0.05 eV wide. Within that stretch it comes nearest at 4.25 eV, where ε is 0.09 + 10i along a, 0.79 + 11i along b and −0.91 + 12i along c.", "The remaining notes are on the crystal's structure and ground state.", "The crystal's relaxation moved far from the starting structure."]}, "run_times": {"this_property": ["r²SCAN single point with independent-particle optics (16 atoms, 160 k-points, 40-point k-mesh for the optics, 312 bands, k·p interpolation between the k-points): 79 s on 16 vCPUs (Intel Xeon)."]}}